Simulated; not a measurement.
{"material": "Fm-3m Rh(111) on P6/mmm TiB₂(0001)", "family": "joints between two conductors", "design": {"substrate": "TiB2", "film": "Rh", "fit": 1}, "method": "One abrupt interface between two stoichiometric slabs in vacuum, at 0 K, with the film strained to the substrate. Indices are on the axes of each space group's standard setting. Each crystal was relaxed beforehand in r²SCAN+rVV10 in VASP. The learned potential PET-MAD ranked its faces and endings, and with D3 chose the arrangement, and but for magnetic metals and some other magnets set the film's thinning and inner displacements and each slab's far face, which DFT holds as they are. r²SCAN+rVV10 in our DFT code (PAW, 480 eV, dipole correction) relaxed up to 6 Å on each side of the interface, and the same atoms of each slab alone, for up to three pairs of endings. The values are those of the pair with the highest work of separation less the cost of its two cuts, which is the potential's less what the bare slabs gain in DFT.", "check_against_measurements": {"summary": "The works were compared with published values for 30 pairs. The 6 pairs of solid elements, whose values rest on estimated surface energies, were 0.27 J/m² off (root mean square), but the 24 of a metal on a carbide, nitride or boride, mostly measured as liquid drops and then raised by 28% (the median by which the solid metals' calculated surface energies exceed their liquids' measured surface tensions), were 1.3 J/m² too high on average, and their differences hardly beat predicting none (1.15 against 1.26 J/m²). The work functions of 41 faces, nearly all of elements, were 0.31 eV off, and 0.11 eV too low on average. Works between other compounds, and the distance, are unchecked. About a fifth of the library was added after this comparison: most of its magnets, ordered alloys and semimetals, every crystal of over 24 atoms, and those with Pr, Nd or a noble gas.", "properties": {"work of separation": {"bar": "missed, with an error in a change of 1.18 J/m², against a bar of 0.45 and 1.44 for predicting no change", "least_change_taken_as_resolved": "1.45 J/m²"}, "contact potential": {"bar": "missed, with an error in a change of 0.41 eV, against a bar of 0.30 and 0.82 for predicting no change", "least_change_taken_as_resolved": "0.45 eV"}}}, "warnings": ["Nothing tests how far the two crystals would react in time, or whether this interface could be grown. Other faces, endings or oxygen contents can give very different values."], "substrate": {"formula": "TiB2", "space_group": "P6/mmm", "lattice_lengths_A": [3.026, 3.026, 3.219], "face": "(0001)", "cells_in_the_ending": 1, "outer_planes_before_relaxing": "Ti, B₂ at 1.6 Å", "on_the_relaxed_bare_face": "each element's outermost atom lies at a depth of 0.0 Å for Ti and 1.5 Å for B", "bare_work_function_eV": 4.88}, "film": {"formula": "Rh", "space_group": "Fm-3m", "lattice_lengths_A": [3.795, 3.795, 3.795], "face": "(111)", "cells_in_the_ending": 1, "outer_planes_before_relaxing": "Rh, Rh at 2.2 Å", "note": "The lattice lengths are the unstrained crystal's, and the bare levels the strained film's.", "bare_work_function_eV": 5.28}, "fit": "4 cells of Rh(111) on 3 of TiB₂(0001), with [1-10] along [1-100], in 23.8 Å² and 60 atoms; the film is strained by −2.3% and −2.3% in the plane and +1.5% along its normal", "values": {"work_of_separation_J_per_m2": 6.27, "shortest_distance_across_A": 2.36, "contact_potential_eV": 0.4}, "standard_errors": {}, "definitions": {"work_of_separation_J_per_m2": "The energy to part the interface into two relaxed slabs, with the film still strained.", "shortest_distance_across_A": "The shortest distance between an atom of the substrate and one of the film.", "contact_potential_eV": "The film's work function less the substrate's, on the bare faces that join."}, "search": ["the learned potential PET-MAD, with D3's dispersion, relaxed 32 placings of 2 pairs of endings, and has a work of separation of 6.71 J/m² for this one", "TiB₂ ends, before relaxing and in one cell of its face, in Ti, B₂ at 1.6 Å"], "other_endings": ["in the same DFT with TiB₂ ending in B₂, Ti at 1.6 Å, which ranks 0.95 J/m² behind: contact potential −0.97 eV and work of separation 5.28 J/m², with a bare work function of 6.25 eV for TiB₂ and Rh–B nearest across (its joined cell's furthest atom, of Rh, moved 0.64 Å)"], "bonding": "shortest distance across 2.36 Å (Rh–Ti, the film's atom first); contacts within 1.17 times their covalent radii and 0.7 Å of both atoms' shortest: Rh–Ti 33.6 per nm² at 2.36–2.90 Å", "structure": {"cell_A": [[0.0, 5.242, 0.0], [-4.54, -2.621, 0.0], [0.0, 0.0, 38.4]], "symbols": "B B Ti B B Ti B B Ti B B Ti B B Ti B B Ti B B Ti B B Ti B B Ti B B Ti B B Ti B B Ti Rh Rh Rh Rh Rh Rh Rh Rh Rh Rh Rh Rh Rh Rh Rh Rh Rh Rh Rh Rh Rh Rh Rh Rh", "substrate_atoms": 36, "positions_from_the_learned_potential_A": [[-3.03, 1.74, 7.04], [-1.52, 0.87, 7.04], [-3.03, -0.0, 8.54], [-3.03, 1.75, 10.17], [-1.51, 0.87, 10.17], [-3.03, 0.0, 11.77], [-3.03, 1.75, 13.38], [-1.51, 0.87, 13.38], [-3.03, -0.0, 14.98], [-3.02, 1.75, 16.59], [-1.51, 0.88, 16.59], [-3.03, -0.01, 18.15], [-0.0, 1.74, 7.04], [-3.03, 3.49, 7.04], [-0.0, 5.24, 8.54], [-0.0, 1.75, 10.17], [-3.03, 3.49, 10.17], [0.0, 0.0, 11.77], [-0.0, 1.75, 13.38], [-3.03, -1.75, 13.38], [-4.54, -2.62, 14.98], [-0.0, 1.74, 16.59], [-3.03, 3.49, 16.59], [-0.02, 5.2, 18.16], [-1.51, 4.37, 7.04], [-0.0, 3.49, 7.04], [-1.51, 2.62, 8.54], [-1.51, 4.37, 10.17], [-0.0, 3.49, 10.17], [-1.51, 2.62, 11.77], [-1.51, 4.37, 13.38], [-4.54, 0.87, 13.38], [-1.51, 2.62, 14.98], [-1.51, -0.87, 16.57], [-4.54, 0.87, 16.57], [-1.48, 2.67, 18.17], [-0.36, 4.62, 31.36], [-1.12, 0.68, 29.18], [-1.87, -0.62, 26.99], [-0.36, 4.62, 24.78], [-1.11, 0.67, 22.58], [-1.83, -0.64, 20.23], [-0.36, 2.0, 31.36], [-1.12, 3.3, 29.18], [-1.87, 2.0, 26.99], [-0.36, 2.0, 24.78], [-1.12, 3.29, 22.58], [-1.91, 1.93, 20.38], [-2.63, 3.31, 31.36], [-3.39, -0.63, 29.18], [-4.14, -1.93, 26.99], [-2.63, 3.31, 24.78], [-3.37, -0.6, 22.59], [-4.11, -1.88, 20.36], [-2.63, 0.69, 31.36], [-3.39, 1.99, 29.18], [-4.14, 0.69, 26.99], [-2.63, 0.69, 24.78], [-3.4, 2.0, 22.58], [-4.17, 0.71, 20.24]], "relaxed_positions_A": [[-3.03, 1.74, 7.04], [-1.52, 0.87, 7.04], [-3.03, -0.0, 8.54], [-3.03, 1.75, 10.17], [-1.51, 0.87, 10.17], [-3.03, 0.0, 11.77], [-3.03, 1.75, 13.38], [-1.51, 0.87, 13.38], [-3.03, 0.0, 14.99], [-3.02, 1.75, 16.61], [-1.51, 0.88, 16.61], [-3.03, -0.0, 18.2], [-0.0, 1.74, 7.04], [-3.03, 3.49, 7.04], [-0.0, 5.24, 8.54], [-0.0, 1.75, 10.17], [-3.03, 3.49, 10.17], [0.0, 0.0, 11.77], [0.0, 1.75, 13.38], [-3.03, -1.75, 13.38], [-4.54, -2.62, 14.99], [-0.0, 1.75, 16.61], [-3.03, 3.49, 16.61], [-0.02, 5.21, 18.18], [-1.51, 4.37, 7.04], [-0.0, 3.49, 7.04], [-1.51, 2.62, 8.54], [-1.51, 4.37, 10.17], [-0.0, 3.49, 10.17], [-1.51, 2.62, 11.77], [-1.51, 4.37, 13.38], [-4.54, 0.87, 13.38], [-1.51, 2.62, 14.99], [-1.51, -0.87, 16.59], [-4.54, 0.87, 16.59], [-1.49, 2.66, 18.19], [-0.37, 4.6, 31.4], [-1.12, 0.67, 29.22], [-1.88, -0.63, 27.03], [-0.36, 4.61, 24.82], [-1.1, 0.68, 22.61], [-1.84, -0.65, 20.32], [-0.37, 1.98, 31.4], [-1.12, 3.29, 29.22], [-1.88, 1.99, 27.03], [-0.36, 1.99, 24.82], [-1.13, 3.28, 22.62], [-1.91, 1.93, 20.4], [-2.63, 3.29, 31.4], [-3.39, -0.64, 29.22], [-4.15, -1.94, 27.03], [-2.63, 3.3, 24.82], [-3.37, -0.61, 22.63], [-4.12, -1.9, 20.37], [-2.63, 0.67, 31.4], [-3.39, 1.98, 29.22], [-4.15, 0.68, 27.03], [-2.63, 0.68, 24.82], [-3.4, 2.0, 22.61], [-4.17, 0.7, 20.32]], "largest_force_eV_per_A": 0.014}, "run_times": ["structure search with the learned potential PET-MAD and D3 (60 atoms): 130 s on 16 vCPUs (AMD EPYC).", "r²SCAN+rVV10 relaxation of a slab in our DFT code, 5 runs (24 to 60 atoms): 21 to 197 s each on 16 vCPUs (AMD EPYC, Intel Xeon).", "r²SCAN+rVV10 single point of a slab in our DFT code, 5 runs (24 to 60 atoms): 39 to 362 s each on 16 vCPUs (Intel Xeon)."]}